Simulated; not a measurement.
{"material": "amorphous SiO₂/largely crystalline HfO₂ with an oxide layer of 50% Nd and 50% P", "family": "dipole layers between amorphous silica and largely crystalline hafnia", "design": {"dopant": "Nd", "codopant": "P", "share": 50}, "added_cations_1e14_per_cm2": {"Nd": 3.63, "P": 3.63}, "method": "Learned potentials made this structure. NEP89 quenched the two films, and PET-MAD relaxed them, and then, with every mass set to 25 u, melted the middle of the stack at 5000 K, held it at 3200 K for 4.5 ps, cooled it to 1400 K in 9 ps and then to 100 K, and relaxed it. r²SCAN in our DFT code at 500 eV (PAW, Γ point, dipole correction) then relaxed it for up to 12 steps, towards 0.12 eV/Å. Atoms tagged 0 stayed where the potentials put them, and those tagged 2 moved as one body. The undoped stacks' and crystalline oxides' values were calculated beforehand in our DFT code, with the same PAW files. A threshold shift is the vacuum step of a blank, which is the same stack with a layer of HfO₂, less this stack's. The learned potential is poor for open 4f shells, so it melted La in place of Nd, and only the DFT relaxation tells the two apart. There Nd is trivalent, with its 4f electrons held in the core, so their levels are left out of the gap. In trials with P alone, no chain of bonds joined the silica to the hafnia in 3 of 16 cells. The shift of such a cell is that of two separate faces with the oxide between them, and not of a bonded gate stack.", "check_against_measurements": "This method missed its check: for six elements, differences between mean shifts were 0.32 V off, where 0.25 was allowed and predicting no change gives 0.44. That supports a large change's direction, and not its size. The other quantities are unchecked. No measured shift was compared for Nd. No measured shift was compared for P.", "limits": "There is no silicon channel, gate metal or fixed charge, and the layer was put at the interface by hand. The potentials have no explicit long-range electrostatics. PET-MAD's energies favour large dipoles more than r²SCAN's do, so it probably exaggerates differences between layers. The slab's free faces can set its gap. The melt's height is fixed by an assumed volume for each oxide, which the added thickness mostly repeats.", "note": "This is one small glass. Its step scatters from glass to glass by 0.6 to 1.2 V, depending on the layer, so only the mean of many is a prediction. A state's shares are as our DFT code divides it among the atoms, and another division would give other shares.", "caution": "Some of these results are doubtful; see the notes after them.", "zero_of_the_shifts": "The blank only adds HfO₂ to HfO₂, which should shift nothing, yet its vacuum step lies 0.26 ± 0.05 V from that of the stack with no layer, for an unknown cause. So the zero of these shifts is unsure by about that much, and those from the blank were mostly more negative than the measured ones.", "threshold_shift_of_all_cells_V": {"mean": -0.519, "standard_error": 0.081, "cells": 128, "mean_from_the_stack_with_no_layer": -0.254}, "r2SCAN": {"vacuum_step_hafnia_less_silica_eV": -0.453, "slab_gap_eV": 4.53, "highest_filled_state_shares": {"Si": 0.0, "O": 0.95, "Hf": 0.05, "Nd": 0.0, "P": 0.0}, "lowest_empty_state_shares": {"Si": 0.0, "O": 0.39, "Hf": 0.61, "Nd": 0.0, "P": 0.0}, "threshold_shift_V": -1.075, "largest_force_left_eV_per_angstrom": 0.06, "dopants": {"Nd": {"effective_coordination_number": 5.38, "oxygen_bond_angstrom": 2.369, "share_of_its_oxygens_on_Si": 0.21, "share_of_its_oxygens_on_Hf": 0.53}, "P": {"effective_coordination_number": 3.9, "oxygen_bond_angstrom": 1.537, "share_of_its_oxygens_on_Si": 0.07, "share_of_its_oxygens_on_Hf": 0.53}}, "Si_O_Si_bridges": 44, "oxygens_on_one_Si": 8, "O_O_bonds": 0}, "structure_from_the_learned_potentials": {"cell_angstrom": [10.5, 10.5, 30.0], "elements": "Si O O O O O O O O O Si O Si O O Si Si Si O O O O Si O O O O O Si O O Si O O O Si Si O O O O O O O O Si O Si O O Si Si Si O Si Si Si Si O O Si O O Si O O O Si O O Si O O O Hf Hf Hf O O Hf Hf O O O O Hf O O O Hf O O Hf O O O Hf O O Hf Hf Hf O Hf O O O O Hf O Hf O O O Hf Hf O O O O Hf O Hf O Hf O O O O Hf O O O O O O O Hf O O O O Hf Hf Nd P O O Nd O O P O Nd O O P O P O O Nd O O O O O O", "tags": "101111111000101100001001001001001111110001001000101111111000110011000111211211111111222211121212121221211221222221112122212122121222112111211222111111111111111111111111", "positions_angstrom": [[6.863, 4.329, 11.869], [1.604, 3.578, 8.799], [9.066, 1.536, 9.883], [10.345, 3.523, 10.866], [7.898, 5.564, 12.215], [8.036, 9.766, 10.127], [6.745, 0.015, 12.5], [6.028, 4.679, 10.477], [5.528, 9.206, 10.662], [5.848, 6.997, 9.161], [1.526, 3.075, 7.266], [8.261, 9.441, 5.534], [9.289, 2.357, 11.267], [1.726, 1.472, 7.2], [9.896, 7.17, 12.15], [0.582, 8.252, 11.975], [8.939, 3.014, 6.181], [4.393, 4.19, 7.208], [9.164, 0.213, 7.658], [5.529, 4.785, 6.149], [4.028, 0.833, 10.72], [5.599, 0.946, 6.363], [9.341, 0.075, 6.04], [0.782, 0.832, 14.866], [7.541, 5.536, 7.719], [2.897, 3.779, 6.602], [2.461, 2.938, 11.111], [0.413, 10.182, 5.778], [8.28, 0.438, 8.978], [1.988, 7.522, 12.253], [4.138, 5.215, 8.44], [7.196, 8.347, 6.167], [0.447, 8.745, 10.419], [7.435, 8.063, 12.031], [1.508, 0.647, 10.067], [0.621, 0.584, 13.294], [1.557, 9.571, 9.615], [5.922, 4.385, 13.171], [1.435, 9.415, 8.018], [3.192, 10.084, 6.13], [8.231, 4.339, 5.477], [9.964, 1.469, 12.479], [5.116, 2.912, 7.903], [6.744, 0.899, 8.693], [8.418, 6.779, 9.902], [7.1, 5.345, 6.159], [7.702, 2.66, 7.204], [7.386, 6.855, 8.663], [2.996, 9.005, 10.101], [7.171, 6.848, 5.479], [1.344, 3.872, 10.364], [4.968, 5.746, 9.774], [2.541, 1.332, 11.137], [7.849, 3.028, 11.684], [4.312, 9.924, 9.94], [8.459, 6.89, 11.513], [6.971, 9.426, 11.298], [1.708, 10.411, 6.762], [7.702, 8.119, 7.696], [9.097, 1.572, 5.389], [2.674, 6.082, 11.876], [2.978, 5.271, 13.212], [4.488, 10.1, 8.359], [6.295, 1.896, 7.501], [0.332, 9.511, 12.956], [2.106, 0.924, 12.641], [5.653, 8.899, 6.184], [4.717, 10.113, 6.75], [10.487, 3.394, 6.691], [1.633, 5.379, 10.816], [0.025, 6.047, 19.809], [4.022, 6.297, 10.953], [4.7, 5.987, 24.611], [4.193, 0.801, 19.043], [10.359, 2.55, 19.388], [6.139, 9.49, 23.084], [1.945, 1.421, 16.451], [5.391, 1.607, 13.866], [5.923, 4.04, 18.827], [7.842, 0.744, 20.557], [7.357, 4.077, 20.337], [4.879, 5.091, 15.806], [6.436, 2.347, 20.904], [6.995, 0.196, 18.765], [2.258, 5.989, 24.56], [0.888, 2.49, 23.079], [9.951, 9.489, 24.611], [5.024, 0.74, 22.793], [8.884, 2.721, 20.745], [7.731, 10.388, 16.856], [6.131, 7.78, 19.055], [10.273, 7.74, 22.796], [5.147, 9.546, 19.267], [5.025, 7.738, 22.798], [1.81, 3.26, 15.574], [10.274, 4.24, 22.795], [2.571, 7.925, 20.371], [2.258, 2.49, 24.552], [3.538, 6.106, 20.343], [8.804, 4.238, 24.188], [6.142, 2.489, 23.089], [10.129, 9.307, 19.097], [9.951, 5.989, 24.611], [7.537, 7.612, 20.434], [3.83, 2.156, 16.655], [5.024, 4.238, 22.797], [2.3, 0.737, 22.597], [7.858, 1.967, 16.746], [0.889, 5.99, 23.085], [2.258, 9.493, 24.558], [3.552, 4.237, 24.185], [7.509, 2.492, 24.567], [7.552, 4.235, 22.604], [5.195, 9.653, 14.375], [4.439, 2.749, 18.486], [2.514, 4.408, 20.398], [7.552, 0.745, 22.604], [1.18, 2.533, 20.909], [7.551, 7.739, 22.603], [4.699, 9.488, 24.608], [3.552, 0.738, 24.183], [9.62, 0.747, 19.53], [6.138, 5.988, 23.087], [8.597, 3.662, 18.445], [3.553, 7.738, 24.186], [7.509, 9.493, 24.558], [6.397, 9.529, 20.965], [2.302, 4.241, 22.598], [1.208, 9.634, 20.519], [8.803, 7.739, 24.187], [9.952, 2.488, 24.608], [10.273, 0.739, 22.793], [7.246, 6.196, 16.985], [3.112, 4.285, 18.397], [4.7, 2.487, 24.611], [3.574, 8.244, 18.674], [6.51, 5.884, 20.964], [2.634, 0.846, 20.398], [7.509, 5.99, 24.56], [8.876, 9.183, 20.614], [1.068, 5.973, 21.05], [2.301, 7.739, 22.602], [0.889, 9.489, 23.083], [8.804, 0.739, 24.187], [6.211, 6.321, 14.706], [6.179, 0.354, 13.922], [9.598, 10.019, 17.305], [7.36, 0.284, 14.853], [0.726, 4.878, 16.526], [8.601, 7.839, 18.449], [8.978, 5.956, 20.221], [8.823, 3.092, 17.003], [5.499, 9.88, 16.919], [4.806, 6.164, 18.057], [3.72, 9.563, 20.821], [0.58, 4.672, 19.055], [4.496, 9.371, 15.853], [3.635, 2.742, 20.44], [8.363, 7.255, 17.004], [4.483, 7.848, 15.853], [1.641, 1.347, 18.559], [3.965, 3.507, 14.371], [0.675, 7.406, 19.128], [7.785, 8.384, 16.107], [9.708, 6.734, 16.516], [3.167, 10.098, 15.942], [10.32, 2.561, 17.232], [8.979, 4.141, 15.933]]}, "structure_after_r2SCAN": {"cell_angstrom": [10.5, 10.5, 30.0], "elements": "Si O O O O O O O O O Si O Si O O Si Si Si O O O O Si O O O O O Si O O Si O O O Si Si O O O O O O O O Si O Si O O Si Si Si O Si Si Si Si O O Si O O Si O O O Si O O Si O O O Hf Hf Hf O O Hf Hf O O O O Hf O O O Hf O O Hf O O O Hf O O Hf Hf Hf O Hf O O O O Hf O Hf O O O Hf Hf O O O O Hf O Hf O Hf O O O O Hf O O O O O O O Hf O O O O Hf Hf Nd P O O Nd O O P O Nd O O P O P O O Nd O O O O O O", "tags": "101111111000101100001001001001001111110001001000101111111000110011000111211211111111222211121212121221211221222221112122212122121222112111211222111111111111111111111111", "positions_angstrom": [[6.857, 4.33, 11.763], [1.604, 3.578, 8.799], [9.05, 1.537, 9.866], [10.359, 3.515, 10.857], [7.824, 5.607, 12.191], [8.084, 9.667, 9.982], [6.783, 0.212, 12.069], [6.08, 4.655, 10.346], [5.538, 9.102, 10.59], [5.848, 6.997, 9.161], [1.526, 3.075, 7.266], [8.261, 9.441, 5.534], [9.287, 2.361, 11.237], [1.726, 1.472, 7.2], [9.926, 7.052, 12.118], [0.584, 8.161, 11.909], [8.939, 3.014, 6.181], [4.393, 4.19, 7.208], [9.164, 0.213, 7.658], [5.529, 4.785, 6.149], [4.021, 0.76, 10.72], [5.599, 0.946, 6.363], [9.341, 0.075, 6.04], [0.663, 0.673, 14.739], [7.541, 5.536, 7.719], [2.897, 3.779, 6.602], [2.463, 2.874, 11.081], [0.413, 10.182, 5.778], [8.28, 0.438, 8.978], [2.007, 7.491, 12.23], [4.138, 5.215, 8.44], [7.196, 8.347, 6.167], [0.458, 8.606, 10.34], [7.502, 8.123, 11.993], [1.489, 0.572, 10.063], [0.558, 0.496, 13.175], [1.557, 9.503, 9.606], [5.845, 4.419, 12.984], [1.435, 9.415, 8.018], [3.192, 10.084, 6.13], [8.231, 4.339, 5.477], [9.933, 1.433, 12.407], [5.116, 2.912, 7.903], [6.744, 0.899, 8.693], [8.43, 6.765, 9.886], [7.1, 5.345, 6.159], [7.702, 2.66, 7.204], [7.386, 6.855, 8.663], [3.0, 8.936, 10.075], [7.171, 6.848, 5.479], [1.36, 3.844, 10.364], [4.977, 5.736, 9.758], [2.532, 1.266, 11.118], [7.868, 3.063, 11.637], [4.31, 9.862, 9.93], [8.47, 6.895, 11.493], [7.001, 9.404, 11.141], [1.708, 10.411, 6.762], [7.702, 8.119, 7.696], [9.097, 1.572, 5.389], [2.671, 6.035, 11.868], [2.84, 5.2, 13.199], [4.488, 10.1, 8.359], [6.295, 1.896, 7.501], [0.246, 9.445, 12.804], [2.073, 0.829, 12.596], [5.653, 8.899, 6.184], [4.717, 10.113, 6.75], [10.487, 3.394, 6.691], [1.662, 5.36, 10.764], [0.079, 5.976, 19.162], [4.061, 6.232, 10.989], [4.726, 5.921, 24.009], [4.196, 0.695, 18.495], [10.372, 2.497, 18.81], [6.164, 9.424, 22.483], [2.076, 1.296, 16.029], [5.465, 1.726, 13.536], [6.011, 4.019, 18.301], [7.862, 0.689, 19.967], [7.436, 4.044, 19.77], [4.908, 5.102, 15.559], [6.462, 2.287, 20.278], [6.991, 0.145, 18.201], [2.284, 5.923, 23.958], [0.914, 2.423, 22.477], [9.976, 9.423, 24.009], [5.05, 0.674, 22.191], [8.928, 2.671, 20.182], [7.77, 10.301, 16.344], [6.214, 7.744, 18.445], [10.298, 7.673, 22.195], [5.157, 9.449, 18.695], [5.051, 7.672, 22.196], [1.915, 3.071, 15.11], [10.3, 4.174, 22.193], [2.593, 7.829, 19.793], [2.284, 2.423, 23.951], [3.573, 6.021, 19.82], [8.83, 4.171, 23.586], [6.167, 2.423, 22.488], [10.184, 9.267, 18.546], [9.976, 5.922, 24.009], [7.589, 7.563, 19.84], [3.998, 2.068, 16.22], [5.05, 4.172, 22.195], [2.325, 0.67, 21.996], [7.862, 1.897, 16.241], [0.915, 5.924, 22.483], [2.284, 9.426, 23.956], [3.578, 4.17, 23.583], [7.535, 2.425, 23.965], [7.578, 4.168, 22.002], [5.2, 9.748, 13.815], [4.583, 2.658, 18.048], [2.551, 4.308, 19.826], [7.577, 0.678, 22.002], [1.206, 2.503, 20.311], [7.577, 7.672, 22.001], [4.725, 9.422, 24.007], [3.578, 0.671, 23.581], [9.631, 0.701, 18.958], [6.164, 5.921, 22.485], [8.604, 3.632, 17.881], [3.579, 7.671, 23.584], [7.534, 9.426, 23.956], [6.425, 9.46, 20.376], [2.328, 4.174, 21.997], [1.237, 9.566, 19.99], [8.829, 7.672, 23.585], [9.978, 2.421, 24.006], [10.298, 0.672, 22.191], [7.334, 6.12, 16.485], [3.248, 4.164, 17.907], [4.725, 2.42, 24.01], [3.613, 8.118, 18.104], [6.549, 5.844, 20.358], [2.67, 0.752, 19.853], [7.535, 5.924, 23.958], [8.914, 9.136, 20.04], [1.08, 5.848, 20.436], [2.327, 7.672, 22.001], [0.915, 9.423, 22.481], [8.83, 0.672, 23.586], [6.24, 6.335, 14.377], [6.212, 0.455, 13.504], [9.621, 9.952, 16.764], [7.412, 0.249, 14.381], [0.664, 4.743, 15.832], [8.671, 7.803, 17.873], [9.032, 5.891, 19.593], [8.821, 3.033, 16.455], [5.528, 9.785, 16.35], [4.883, 6.038, 17.68], [3.745, 9.45, 20.256], [0.632, 4.648, 18.343], [4.534, 9.332, 15.264], [3.679, 2.634, 19.939], [8.44, 7.188, 16.45], [4.519, 7.822, 15.162], [1.626, 1.227, 18.037], [4.068, 3.497, 14.255], [0.728, 7.372, 18.574], [7.832, 8.28, 15.524], [9.776, 6.662, 15.96], [3.197, 10.032, 15.404], [10.318, 2.55, 16.672], [8.947, 4.045, 15.339]]}, "notes_on_the_results": {"known_limit": "Where our DFT code holds a lanthanide's 4f shell in the core, it uses pslibrary's PAW files with an added f projector. That projector was set by agreement with VASP, so a repeat in VASP isn't wholly independent. "}, "run_times": ["melt and quench of 2 cells with the learned potential PET-MAD, 64 runs (168 atoms): 2,090 to 5,038 s each on 4 vCPUs (AMD EPYC, Intel Xeon).", "r²SCAN relaxation in our DFT code, 128 runs (168 atoms): 156 to 801 s each on 16 vCPUs (AMD EPYC, Intel Xeon).", "HSE06 single point in our DFT code, 4 runs (168 atoms): 459 to 855 s each on 16 vCPUs (AMD EPYC, Intel Xeon)."]}